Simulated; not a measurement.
{"step": "SiH2OC(CH3)(CHC(CH3)(O))* → SiHOC(CH3)(CHC(CH3)(O))* + H*", "face": "Rh(111)", "about": "Part of a network of reactions for the thermal atomic layer deposition of Rh on itself. The slab was cut from the crystal at rev-vdW-DF2's lattice (a = 3.811 Å), and is 6.6 Å thick, with its lowest 50% of atoms held. In rev-vdW-DF2's tests of this slab with Cl, CO and an adatom, a finer k-mesh than the energies' moved an energy of adsorption by up to 0.01 eV (0.6%), a wider cell (where the site was the same) by 0.04 eV (2.1%), and more held layers by 0.06 eV (3.0%), where the percentages are of those energies' mean size. The clean slab has no moment in rev-vdW-DF2, but r²SCAN+rVV10 has a magnetic state that is 3 meV an atom lower, which isn't used.", "method": "Plane-wave PAW DFT in our DFT code. rev-vdW-DF2 made the structures and vibrations, from starts that learned potentials proposed, and r²SCAN+rVV10, optB88-vdW and RPBE are single points on those structures. optB88-vdW is close kin to rev-vdW-DF2, so their agreement shows little, and RPBE has no dispersion, so it binds large fragments too weakly. A star marks what is adsorbed. Each fragment is alone in its cell on a clean face, where a film that grows is crowded and rough. Energies are electronic, with no zero-point energy unless they say so. The slab is Rh64, with its lowest 32 atoms held, in a cell of 1.01 nm² by 25 Å, with a dipole correction. Its k-mesh is 2×2 shifted for structures and 3×3 shifted for energies, which are extrapolated from a Gaussian smearing of 0.2 eV. Each energy had a search for lower electronic states. rev-vdW-DF2's also tested for a magnet, and the other methods have spin only where it found one. Wavenumbers are with the slab held still, so by the reduced mass the stretch of a bond to one of its atoms is too low, by up to about half where that atom is much the lighter. Reactants and products are each at their lowest found, and apart, from runs that aren't among those timed here. Atoms count as bonded within 1.22 times the sum of their covalent radii plus 0.1 Å, and hollows of different stacking aren't told apart.", "search": "The learned potential PET-MAD began 18 scans and 40 guesses with the bonds half made, and refined the lowest, which it also tried at 24 other places. Another learned potential climbed from 32 copies of the lowest tops. DFT tried 4 of the lowest paths, and a lower one may exist. Moves between sites and conformers are taken to be faster than the step. One calculator jumped between all these structures, which is the likely cause of any warning on its trajectory's energy.", "known_errors": ["Against 15 barriers of small molecules on Ru, Rh, Ir and NiAl, derived from measurements (three are those of functionals that match molecular beams, one of them RPBE), the mean absolute error was 0.41 eV (46% of the mean size) in rev-vdW-DF2, 0.50 (55%) in r²SCAN+rVV10, 0.35 (39%) in optB88-vdW and 0.16 (18%) in RPBE. On average rev-vdW-DF2 put the 7 from the gas 0.56 eV (77%) too low, the 5 splittings on the surface 0.29 eV (31%) too low and the 3 recombinations 0.28 eV (22%) too high. In rev-vdW-DF2, 29 differences between them of over 0.2 eV (0.87 on average) were 58% off, and 86% had the right sign. So rev-vdW-DF2 missed our pass mark (0.2 eV and 25%, with differences under 50% off and 85% right in sign). RPBE met it. Trends between faces are barely tested. No measured case had a halogen, a precursor or a large ligand, or was on Mo or a silicide.", "A random 162 steps were searched again on PET-MAD alone, about three times as hard and from another seed. In rev-vdW-DF2 its top was over 0.1 eV lower (about 14% of a typical barrier) in 24, and that much higher in 11. Only 10 of the lower ones were converged saddles that lead to the products, and those were at most 0.5 eV lower.", "As a test of the program alone, VASP made r²SCAN+rVV10 single points on the same structures for 1099 steps of smaller fragments without spin. Its barriers differed from our DFT code's by a mean 0.004 eV (0.6% of their mean size), and by at most 0.03."], "outcome": "On the lowest proposed path DFT found no saddle, and its start relaxed straight to the products. The top is no stationary point: DFT relaxed it with its reacting coordinates held where PET-MAD's path was highest, and with springs on any other bond within the adsorbate that was about to part.", "rates": {"about": "By transition-state theory, at kT/h over the highest in free energy of the top and the two sides, with no tunnelling, diffusion or count of equivalent paths. Where two fragments meet, a constant is per site, and is to be multiplied by both coverages. The adsorbate's atoms vibrate harmonically on a rigid slab, with imaginary modes and those under 50 cm⁻¹ raised to that, which understates the entropy of what is loosely bound.", "°C": [200, 300, 400], "backward": {"rev-vdW-DF2_zero_point_change_to_the_top_eV": -0.04, "rev-vdW-DF2_prefactor_over_the_top_at_300_°C_per_s": "3.1e+13", "log10_rate_constant_per_s": {"rev-vdW-DF2": [5.2, 6.7, 7.8], "r²SCAN+rVV10": [5.1, 6.6, 7.7], "optB88-vdW": [5.7, 7.1, 8.1], "RPBE": [8.5, 9.4, 10.1], "range": [3.4, 2.8, 2.4], "range_without_RPBE": [0.6, 0.5, 0.4]}}}, "in_rev-vdW-DF2": {"apart": {"SiHOC(CH3)(CHC(CH3)(O))*": "C to 1 Rh (×2); O to 2 Rh; C to 2 Rh; Si to 4 Rh", "H*": "H to 3 Rh"}, "along_the_path": {"top": {"eV_against_the_top_on_the_structures_mesh": 0.0, "parting_Si15–H16_Å": 2.06, "bonded": "C to 1 Rh; O to 1 Rh; Si to 3 Rh; H to 1 Rh (×2)"}, "after": {"eV_against_the_top_on_the_structures_mesh": -0.56, "parting_Si15–H16_Å": 3.31, "bonded": "C to 1 Rh; O to 1 Rh; Si to 3 Rh; H to 3 Rh (×2)"}}, "at_the_top": {"bonds_to_the_slab_Å": {"C5–Rh(s)": [2.25], "O6–Rh(s)": [2.04], "Si15–Rh(s)": [2.25, 2.29, 2.31], "H16–Rh(s)": [1.61], "H17–Rh(s)": [1.68]}, "own_bonds_Å": {"C1–C5": 1.52, "C5–O6": 1.35, "C5–C7": 1.47, "C7–C9": 1.37, "C9–C10": 1.49, "C9–O14": 1.39, "O14–Si15": 1.66, "Si15–H17": 1.77}, "bader_charge_e": 0.45, "bader_charges_e": {"C1": 0.02, "C5": 0.56, "O6": -1.0, "C7": -0.03, "C9": 0.48, "C10": 0.04, "O14": -1.34, "Si15": 2.02}, "work_function_eV": {"clean": 5.43, "with_it": 4.66}, "d_band_centre_of_the_bonded_atoms_when_clean_eV": -1.77, "largest_move_of_a_slab_atom_Å": 0.19, "wavenumbers_cm-1": "55 60 79 105 161 167 183 201 206 234 257 274 303 308 327 351 400 414 441 501 560 615 723 792 815 842 885 936 970 1005 1008 1076 1160 1214 1291 1331 1356 1378 1407 1408 1420 1544 1642 1851 2850 2898 2924 2977 3004 3044 3069", "structure_Å": "C1 0.00 0.00 2.88; H2 -0.18 0.33 3.92; H3 0.48 0.85 2.35; H4 0.70 -0.85 2.89; C5 -1.34 -0.35 2.25; O6 -2.14 0.72 2.06; C7 -1.96 -1.57 2.80; H8 -1.27 -2.39 2.99; C9 -3.23 -1.76 3.26; C10 -3.70 -3.04 3.87; H11 -4.19 -2.84 4.84; H12 -4.46 -3.50 3.22; H13 -2.88 -3.75 4.01; O14 -4.24 -0.81 3.19; Si15 -4.71 -0.38 1.66; H16 -6.63 -1.12 1.76; H17 -5.00 1.36 1.81; Rh(s) -0.87 -1.09 0.18; Rh(s) -2.18 1.23 0.08; Rh(s) -6.31 -1.14 0.18; Rh(s) -3.50 -1.18 -0.06; Rh(s) -4.93 1.31 0.13"}}, "notes": ["SiH2OC(CH3)(CHC(CH3)(O))* has no energy, as it relaxed to cyclo[C(CH3)CHC(CH3)OSiO]* + 2 H*.", "Past the top further bonds part, to give SiOC(CH3)(CHC(CH3)(O))* + 2 H*, so the path doesn't end at the equation's products, and any backward rate follows only from detailed balance."], "run_times": ["a search for a fragment's poses with the learned potential PET-MAD (81 atoms): 799 s on 16 vCPUs (AMD EPYC).", "a search for a step's saddles with the learned potential PET-MAD (81 atoms): 823 s on 16 vCPUs (AMD EPYC).", "rev-vdW-DF2 search for a saddle and its ends in our DFT code, with the learned potential PET-MAD choosing the steps, 2 runs (81 atoms): 275 to 1,337 s each on 16 vCPUs (AMD EPYC).", "rev-vdW-DF2 relaxation of a slab in our DFT code (64 atoms): 27 s on 16 vCPUs (AMD EPYC).", "rev-vdW-DF2 single point on a slab in our DFT code, with a search for lower electronic states, 3 runs (64 to 81 atoms): 18 to 382 s each on 16 vCPUs (AMD EPYC).", "r²SCAN+rVV10 single point on a slab in our DFT code, with a search for lower electronic states, 2 runs (64 to 81 atoms): 101 to 215 s each on 16 vCPUs (AMD EPYC).", "optB88-vdW single point on a slab in our DFT code, with a search for lower electronic states, 2 runs (64 to 81 atoms): 40 to 91 s each on 16 vCPUs (AMD EPYC).", "RPBE single point on a slab in our DFT code, with a search for lower electronic states, 2 runs (64 to 81 atoms): 29 to 71 s each on 16 vCPUs (AMD EPYC).", "searches for saddles and their ends with a learned potential, and not DFT (81 atoms): 16 s on one shared H100.", "rev-vdW-DF2 force constants of an adsorbate by finite differences in our DFT code, 3 runs (81 atoms): 478 to 752 s each on 16 vCPUs (AMD EPYC)."]}